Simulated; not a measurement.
{"formula": "BaPb2As2", "space_group": "R-3m", "property": "Bader charges", "method": {"name": "r²SCAN+rVV10, with Bader's analysis of the density", "program": "our DFT code", "known_error": "In our tests on over 100 crystals, our DFT code's and VASP's mean charges of an element differed by 0.01 e in the median, and by about 0.3 e at most, in perchlorates, where our DFT code's match a calculation with all the electrons."}, "notes": ["A Bader charge is not an oxidation state: in a salt it's usually smaller, and in an alloy it also counts how the atoms share the space.", "Our own script averages the atoms' charges, and gives any maximum of the density on a bond between two like atoms of a non-metal or metalloid to those atoms.", "Electrons between the atoms, as in an electride, count as an atom's unless the density has a maximum there.", "The values leave out spin–orbit coupling.", "The remaining notes are on the crystal's structure and ground state.", "The ground state's two gaps alone don't show whether spin–orbit coupling has inverted the bands."], "caution": "The crystal's structure or ground state is in some doubt; see the notes after the results.", "structure": {"cell": {"a": 4.374, "c": 28.648}, "sites": [["Ba", "3a", 0, 0, 0], ["Pb", "6c", 0, 0, 0.2124], ["As", "6c", 0, 0, 0.4057]], "relaxed_in": "r²SCAN+rVV10", "starting_structure": "a calculated one, made by putting other elements into a structure from the Materials Project or the Crystallography Open Database and relaxing it with the learned potential PET-OMat"}, "values": {"mean_charges_e": {"Ba": 1.29, "Pb": 0.47, "As": -1.11}, "mean_basin_volumes_Å3": {"Ba": 27.8, "Pb": 31.4, "As": 33.9}}, "ground_state": {"method": "r²SCAN+rVV10", "program": "our DFT code", "energy_above_hull_meV_per_atom": 0, "magnetic_order": "none"}, "notes_on_the_results": {"notes": ["The remaining notes are on the crystal's structure and ground state.", "The ground state's bands, in r²SCAN+rVV10, touch or overlap only slightly, and that functional can close a real gap."]}, "run_times": {"this_property": ["Our DFT code, r²SCAN+rVV10 single point with Bader charges (5 atoms, 722 k-points): 24 s on 4 vCPUs (Intel Xeon)."]}}